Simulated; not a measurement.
{"series": "Permittivity and gap: rutile TiO₂ with n times 2 Bi for Ti and 1 O vacancy, in the lowest arrangement found, stress-free", "what_changes": "the share", "about": "These values are gathered from the members' own records, and the series may have further members that aren't given here. A pair of members is compared in the methods that have both. The methods disagree on it if two put it in opposite orders, each by more than any stated margin, and it's otherwise too close to tell if one is within that margin. Signs are counted likewise. A percentage is null where the mean size is within the margin. Agreement between methods doesn't show that they're right.", "quantities": [{"quantity": "1000 over the mean static permittivity", "methods_and_checks": [{"for": ["n = 0"], "about": "DFT in VASP at 0 K, in small ordered cells, from structures that the learned potential PET-MAD proposed. Each functional has its own relaxations. A ferroelectric cell's permittivity is that of one frozen domain. So a dopant or strain that makes it more polar can lower it here, and yet raise it at room temperature, by bringing the Curie point nearer. No such permittivity has a check against measurements. Of the checks against measurements that bear on such cells, r²SCAN+rVV10 passed 1 and missed 2, as the members' records say. Undoped rutile TiO₂ is much too soft here. Its permittivity in r²SCAN+rVV10 is about 270 along a and 440 along c, against a measured 90 and 167 at room temperature, and 115 and 251 at 4 K (Samara and Peercy). So it probably turns polar too readily with strain or dopants. In PBEsol even the stress-free crystal distorts, by its vibration at (½, ½, ¼), which the real one doesn't."}, {"for": ["n = 1 in 16 formula units, Ti₁₄Bi₂O₃₁", "n = 1 in 12 formula units, Ti₁₀Bi₂O₂₃", "n = 1 in 8 formula units, Ti₆Bi₂O₁₅"], "about": "DFT in VASP at 0 K, in small ordered cells, from structures that the learned potential PET-MAD proposed. Each functional has its own relaxations. A ferroelectric cell's permittivity is that of one frozen domain. So a dopant or strain that makes it more polar can lower it here, and yet raise it at room temperature, by bringing the Curie point nearer. No such permittivity has a check against measurements. Of the checks against measurements that bear on such cells, r²SCAN+rVV10 passed 1 and missed 3, as the members' records say. It missed the check of changes with doping and alloying. A doped cell is one arrangement in one shape of cell, either of which can decide the sign of a change. Undoped rutile TiO₂ is much too soft here. Its permittivity in r²SCAN+rVV10 is about 270 along a and 440 along c, against a measured 90 and 167 at room temperature, and 115 and 251 at 4 K (Samara and Peercy). So it probably turns polar too readily with strain or dopants. In PBEsol even the stress-free crystal distorts, by its vibration at (½, ½, ¼), which the real one doesn't."}], "members": [{"member": "n = 0", "note": "Its own record lists a doubt.", "r²SCAN+rVV10": 3.1, "PBEsol": 2.1, "LDA": 4.1}, {"member": "n = 1 in 16 formula units, Ti₁₄Bi₂O₃₁", "note": "By formal charges, its ions' shifts give a polarisation in µC/cm² of 7.5 in r²SCAN+rVV10, 9.5 in PBEsol and 5.8 in the LDA. Its own record lists a doubt.", "r²SCAN+rVV10": 5.1, "PBEsol": 5.7, "LDA": 5.3}, {"member": "n = 1 in 12 formula units, Ti₁₀Bi₂O₂₃", "note": "By formal charges, its ions' shifts give a polarisation in µC/cm² of 17.9 in r²SCAN+rVV10, 17.3 in PBEsol and 19.5 in the LDA. Its own record lists a doubt.", "r²SCAN+rVV10": 17.8, "PBEsol": 21.1, "LDA": 19.9}, {"member": "n = 1 in 8 formula units, Ti₆Bi₂O₁₅", "note": "As the cell repeats, its added Bi atoms form endless rows of sites under 4.7 Å apart. By formal charges, its ions' shifts give a polarisation in µC/cm² of 17.1 in r²SCAN+rVV10, 18.4 in PBEsol and 16.7 in the LDA. Its own record lists a doubt.", "r²SCAN+rVV10": 28.8, "PBEsol": 29.1, "LDA": 29.2}], "agreement": {"margin": 0.4, "all methods": {"on_each_member's_sign": {"agree": 4, "disagree": 0}, "on_each_pair's_order": {"agree": 6, "disagree": 0}}, "PBEsol against r²SCAN+rVV10": {"on_each_member's_sign": {"agree": 4, "disagree": 0}, "on_each_pair's_order": {"agree": 6, "disagree": 0}, "mean_difference": 0.8, "mean_absolute_difference_as_percent_of_the_mean_size": 9.5, "mean_absolute_difference_in_changes_between_members_as_percent_of_their_mean_size": 14.7}, "LDA against r²SCAN+rVV10": {"on_each_member's_sign": {"agree": 4, "disagree": 0}, "on_each_pair's_order": {"agree": 6, "disagree": 0}, "mean_difference": 0.925, "mean_absolute_difference_as_percent_of_the_mean_size": 6.8, "mean_absolute_difference_in_changes_between_members_as_percent_of_their_mean_size": 7.0}}}, {"quantity": "the permittivity between fields of ±1 MV/cm along the most polarisable axis", "methods_and_checks": [{"for": ["n = 0"], "about": "DFT in VASP at 0 K, in small ordered cells, from structures that the learned potential PET-MAD proposed. Each functional has its own relaxations. Of the checks against measurements that bear on such cells, r²SCAN+rVV10 passed none and missed 1, as the members' records say."}, {"for": ["n = 1 in 16 formula units, Ti₁₄Bi₂O₃₁", "n = 1 in 12 formula units, Ti₁₀Bi₂O₂₃", "n = 1 in 8 formula units, Ti₆Bi₂O₁₅"], "about": "DFT in VASP at 0 K, in small ordered cells, from structures that the learned potential PET-MAD proposed. Each functional has its own relaxations. Of the checks against measurements that bear on such cells, r²SCAN+rVV10 passed none and missed 1, as the members' records say. A doped cell is one arrangement in one shape of cell, either of which can decide the sign of a change."}], "members": [{"member": "n = 0", "note": "Its own record lists a doubt.", "r²SCAN+rVV10": 304.0, "PBEsol": 415.0, "LDA": 272.0}, {"member": "n = 1 in 16 formula units, Ti₁₄Bi₂O₃₁", "note": "The field switches it in every functional. Its own record lists a doubt.", "r²SCAN+rVV10": 314.0, "PBEsol": 361.0, "LDA": 291.0}, {"member": "n = 1 in 12 formula units, Ti₁₀Bi₂O₂₃", "note": "Its own record lists a doubt.", "r²SCAN+rVV10": 53.8, "PBEsol": 47.4, "LDA": 53.5}, {"member": "n = 1 in 8 formula units, Ti₆Bi₂O₁₅", "note": "As the cell repeats, its added Bi atoms form endless rows of sites under 4.7 Å apart. Its own record lists a doubt.", "r²SCAN+rVV10": 39.8, "PBEsol": 39.4, "LDA": 39.5}], "agreement": {"margin": 8.7, "all methods": {"on_each_member's_sign": {"agree": 4, "disagree": 0}, "on_each_pair's_order": {"agree": 4, "disagree": 1, "too_close_to_tell": 1}}, "PBEsol against r²SCAN+rVV10": {"on_each_member's_sign": {"agree": 4, "disagree": 0}, "on_each_pair's_order": {"agree": 4, "disagree": 1, "too_close_to_tell": 1}, "mean_difference": 37.8, "mean_absolute_difference_as_percent_of_the_mean_size": 23.2, "mean_absolute_difference_in_changes_between_members_as_percent_of_their_mean_size": 37.2}, "LDA against r²SCAN+rVV10": {"on_each_member's_sign": {"agree": 4, "disagree": 0}, "on_each_pair's_order": {"agree": 6, "disagree": 0}, "mean_difference": -13.9, "mean_absolute_difference_as_percent_of_the_mean_size": 7.8, "mean_absolute_difference_in_changes_between_members_as_percent_of_their_mean_size": 11.0}}}, {"quantity": "the gap, in eV", "methods_and_checks": [{"for": ["n = 0"], "about": "DFT in VASP at 0 K, in small ordered cells, from structures that the learned potential PET-MAD proposed. Each functional has its own relaxations, but for the hybrids and any G₀W₀, which are on the r²SCAN+rVV10 structures. Of the checks against measurements that bear on such cells, HSE06 passed 1 and missed none, as the members' records say."}, {"for": ["n = 1 in 16 formula units, Ti₁₄Bi₂O₃₁", "n = 1 in 12 formula units, Ti₁₀Bi₂O₂₃", "n = 1 in 8 formula units, Ti₆Bi₂O₁₅"], "about": "DFT in VASP at 0 K, in small ordered cells, from structures that the learned potential PET-MAD proposed. Each functional has its own relaxations, but for the hybrids and any G₀W₀, which are on the r²SCAN+rVV10 structures. Of the checks against measurements that bear on such cells, HSE06 passed 1 and missed none, as the members' records say. A doped cell is one arrangement in one shape of cell, either of which can decide the sign of a change."}], "members": [{"member": "n = 0", "note": "Its own record lists a doubt.", "r²SCAN+rVV10": 2.21, "PBEsol": 1.87, "LDA": 1.84, "HSE06": 3.4, "dielectric-dependent hybrid": 3.0, "G₀W₀": 3.56}, {"member": "n = 1 in 16 formula units, Ti₁₄Bi₂O₃₁", "note": "Its own record lists a doubt.", "r²SCAN+rVV10": 2.16, "PBEsol": 1.96, "LDA": 1.84, "HSE06": 3.03, "dielectric-dependent hybrid": 2.87}, {"member": "n = 1 in 12 formula units, Ti₁₀Bi₂O₂₃", "note": "Its own record lists a doubt.", "r²SCAN+rVV10": 2.5, "PBEsol": 2.29, "LDA": 2.11, "HSE06": 3.48, "dielectric-dependent hybrid": 3.4}, {"member": "n = 1 in 8 formula units, Ti₆Bi₂O₁₅", "note": "As the cell repeats, its added Bi atoms form endless rows of sites under 4.7 Å apart. Its own record lists a doubt.", "r²SCAN+rVV10": 2.33, "PBEsol": 2.16, "LDA": 1.95, "HSE06": 3.26, "dielectric-dependent hybrid": 3.25}], "agreement": {"margin": 0.02, "all methods": {"on_each_member's_sign": {"agree": 4, "disagree": 0}, "on_each_pair's_order": {"agree": 4, "disagree": 2}}, "PBEsol against r²SCAN+rVV10": {"on_each_member's_sign": {"agree": 4, "disagree": 0}, "on_each_pair's_order": {"agree": 5, "disagree": 1}, "mean_difference": -0.23, "mean_absolute_difference_as_percent_of_the_mean_size": 10.0, "mean_absolute_difference_in_changes_between_members_as_percent_of_their_mean_size": 45.6}, "LDA against r²SCAN+rVV10": {"on_each_member's_sign": {"agree": 4, "disagree": 0}, "on_each_pair's_order": {"agree": 5, "disagree": 0, "too_close_to_tell": 1}, "mean_difference": -0.365, "mean_absolute_difference_as_percent_of_the_mean_size": 15.9, "mean_absolute_difference_in_changes_between_members_as_percent_of_their_mean_size": 19.3}, "HSE06 against r²SCAN+rVV10": {"on_each_member's_sign": {"agree": 4, "disagree": 0}, "on_each_pair's_order": {"agree": 5, "disagree": 1}, "mean_difference": 0.992, "mean_absolute_difference_as_percent_of_the_mean_size": 43.2, "mean_absolute_difference_in_changes_between_members_as_percent_of_their_mean_size": 88.6}, "dielectric-dependent hybrid against r²SCAN+rVV10": {"on_each_member's_sign": {"agree": 4, "disagree": 0}, "on_each_pair's_order": {"agree": 6, "disagree": 0}, "mean_difference": 0.83, "mean_absolute_difference_as_percent_of_the_mean_size": 36.1, "mean_absolute_difference_in_changes_between_members_as_percent_of_their_mean_size": 64.9}}}]}